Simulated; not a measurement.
{"formula": "CoNi9Ge2", "space_group": "P4/mmm", "property": "optical response and colour of a metal", "method": {"name": "r²SCAN", "program": "dft", "known_error": "In our tests on 21 metals, its reflectance near 633 nm missed the measured one by 4 percentage points in the median, but by 19 to 28 in copper, TiN and AuAl₂, and in an earlier test by 38 in VN."}, "notes": ["The spectrum is that of independent particles, without local fields or spin–orbit coupling. The free electrons' damping isn't calculated, but taken as 0.1 eV. The transitions between bands are smeared by 0.1 eV, and their lifetimes, which would smooth peaks and dips, are left out.", "A reflectance is a flat surface's at normal incidence, and the colour is that of its mirror reflection in daylight. They and ε are means over polarisations. The film is free-standing and has that mean ε, and the sunlight is AM1.5G. The sphere is far smaller than the wavelength, and a value for a range is a mean over photon energy.", "These are the figures of the magnetic order that is given, and can change much with that order. The plasma energy and colour can be far off if the moments are false.", "The lowest plasmon is taken as the first energy at which ε₁ rises through zero with an ε₂ under 2, or under 5 if that zero is sharp. The strongest peak of energy loss can lie far higher. Over 8 eV ε₁ often grazes zero, so the plasmon can be many eV wide, and another zero could have counted. Its energy hasn't been tested against measurement.", "The remaining notes are on the crystal's structure and ground state.", "r²SCAN puts the magnetic metals Cr, Fe and Co too low in energy beside many of their compounds, so one that has been made can seem unstable, most of all where that element is among its competing phases.", "r²SCAN can give a metal moments that are too large, or that the real one lacks, and can choose the wrong order."], "caution": "The crystal's structure or ground state is in some doubt; see the notes after the results.", "structure": {"cell": {"a": 3.523, "c": 10.559}, "sites": [["Co", "1a", 0, 0, 0], ["Ni", "1c", 0.5, 0.5, 0], ["Ni", "2e", 0, 0.5, 0.5], ["Ni", "2h", 0.5, 0.5, 0.3329], ["Ni", "4i", 0, 0.5, 0.1636], ["Ge", "2g", 0, 0, 0.3324]], "relaxed_in": "r²SCAN", "starting_structure": "a calculated one from the Alexandria database"}, "values": {"unscreened_plasma_energy_of_free_electrons_eV": 2.83, "least_unscreened_plasma_energy_over_polarisations_eV": 2.29, "polarisation_of_plasmon_and_onset": "across c", "lowest_plasmon_eV": 17.57, "interband_onset_eV": null, "reflectance_percent": {"450 nm": 62, "550 nm": 67, "633 nm": 69, "650 nm": 70}, "permittivity_at_633_nm": {"ε1": -14, "ε2": 26}, "interband_ε2": {"0.5 eV": 62, "0.75 eV": 85, "1 eV": 81, "1.25 eV": 62, "1.5 eV": 44, "2 eV": 25, "3 eV": 11, "5 eV": 6.7}, "plasmonic_quality_−ε1/ε2_at_633_nm": 0.55, "colour_CIELAB": {"L*": 86, "a*": 0, "b*": 4, "C*": 4}, "sunlight_absorbed_by_an_opaque_piece_percent": 31, "daylight_through_a_10_nm_film_percent": 19, "width_of_hyperbolic_range_eV": 0.0, "absorption_of_a_small_sphere_in_water_um2_per_um3": {"400 to 700 nm": 15, "700 to 1350 nm": 2.7}, "mean_interband_ε2_from_800_to_2500_nm": 70}, "ground_state": {"method": "r²SCAN", "program": "dft", "energy_above_hull_meV_per_atom": 21, "magnetic_order": "ferromagnetic", "kind_of_order_is_decided_in_this_method": false}, "notes_on_the_results": {"notes": ["The free electrons' plasma energy is 2.83 eV (3.1 across c and 2.3 along c). The plasmon is given for light polarised across c, where the crystal conducts best. That polarisation's ε₁ first rises through zero at 0.38 eV, but with an ε₂ of 78 that is too damped to count as a plasmon. The lowest zero that is sharp, or has little loss, is the plasmon at 17.57 eV.", "Up to 8 eV, the mean ε₂ of the transitions between bands has local peaks of 89 at 0.8 eV and 8.3 at 6.0 eV. For light polarised across c, the ε₂ of the transitions between bands is already over 1 at 0.3 eV, the lowest energy that is looked at, so no onset is given. A clear window, in which it stays under 1 just above the plasmon, is looked for only where the plasmon lies under 5 eV.", "The absorption of a small sphere of it in water has no strong, clear peak between 0.5 and 5 eV, but rises to 55 μm² per μm³ by 5 eV. The sphere's plasmon needs ε₁ near −3.5 and a small ε₂.", "From 0.96 eV to 1.11 eV, ε₁ is negative for one polarisation and positive for another, and that is the widest of several such stretches. But to count as hyperbolic it has to be larger in size than ε₂ in both, and no such range is 0.05 eV wide. Within that stretch it comes nearest at 1.08 eV, where ε is −4.6 + 71i across c and 6.9 + 94i along c.", "The remaining notes are on the crystal's structure and ground state.", "The magnetic order is undecided, since the lowest states are too close to rank with confidence."]}, "run_times": {"this_property": ["r²SCAN single point with independent-particle optics (12 atoms, 784 k-points, 196-point k-mesh for the optics, 202 bands, k·p interpolation between the k-points, spin-polarised): 93 s on 16 vCPUs (AMD EPYC)."]}}